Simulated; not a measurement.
{"material": "amorphous Ti₀.₈Al₀.₂O₁.₉ on GaN", "family": "amorphous insulators on GaN and silicon carbide", "design": {"channel": "GaN", "host": "Ti", "guest": "Al", "share": 0.2, "nitrogen": 0}, "what": "one periodic stack of amorphous Ti₀.₈Al₀.₂O₁.₉ and GaN(0001), with two interfaces", "formula": "Al8Ga120Ti32H18N120O85", "method": "Quenched from the melt with the learned potential PET-MAD, and partly relaxed in r²SCAN with the channel's inner planes held. The barriers use this stack's line-up, HSE06 edges for the channel, and dielectric-dependent PBE0 edges for the vibrating glass. The channel is two mirrored halves, whose backs are capped with hydrogen and face each other across a gap.", "check_against_measurements": {"summary": "Barriers for holes were compared with 18 photoemission values from three groups, mostly of simple oxides on GaN. A change of insulator within one group's values was 0.63 eV off, against 1.03 eV for predicting no change, but among the metal oxides alone it was hardly better than predicting no change. Barriers for electrons failed the same check (1.6 eV off, no better than no change), and oxynitrides, the interface's own dipole and the other properties are unchecked.", "properties": {"barrier for holes": {"bar": "missed, with an error in a change of 0.63 eV, where 0.5 was allowed and predicting no change gives 1.03", "least_change_taken_as_resolved": "0.65 eV"}}, "failed": {"barrier for electrons": "an error in a change of 1.63 eV, against a bar of 0.50 and 1.60 for predicting no change"}}, "known_limit": "Against 12 measured cases on GaN and SiC, ten of this method's conduction edges were within about 0.8 eV, as often high as low. MgO's was about 3 eV too low, and that of an oxide of Al and Ti 1.5 eV too high. So a change in the barrier for electrons between insulators was no better than predicting none.", "caveats": ["By our own rule, a cell is partly crystallised if its cations' strongest Bragg peak is over half a perfect crystal's. Glassy ones have 0.15 to 0.4 of it, and some lie between.", "The hybrid's gaps of these glasses can miss those of real films by about 2 eV either way. Silica's is 9.9 eV against a measured 8.9 (Afanas'ev and Stesmans, 2000), and MgO's barriers on GaN are 2.3 eV for holes and 0.1 for electrons, against a measured 1.2 and 2.8 (Supardan and colleagues, 2019)."], "why_null": "On GaN, this method put the conduction edge about 3 eV too low for MgO, and 1.5 eV too high for an oxide of Al and Ti, so it gives no barrier for electrons for insulators like those.", "against_photoemission": "This very pair wasn't compared. In the check's TiO₂ on GaN, the insulator's conduction edge over the channel's valence edge is 0.53 eV above one group's measured value, and the barrier for holes is 0.34 eV above one group's measured value. This design may miss by another amount.", "quench_ps": 13.8, "partly_crystallised": false, "strongest_bragg_peak_of_the_cations": 0.175, "barriers_ev": {"electrons": null, "holes": 1.521}, "r2scan_gap_at_one_k_point_ev": 1.733, "largest_force_left_ev_angstrom": 0.111, "structure_from_learned_potential": {"lattice_angstrom": [[9.567, 5.524, 0.0], [-9.567, 5.524, 0.0], [0.0, 0.0, 46.127]], "sites_fractional": [["Ga", 0.9952, 0.5007, 0.6093], ["Ga", 0.1645, 0.8366, 0.6096], ["Ga", 0.9972, 0.9992, 0.6074], ["Ga", 0.1651, 0.3351, 0.6074], ["Ga", 0.3333, 0.6664, 0.6094], ["Ga", 0.3326, 0.1662, 0.6077], ["Ga", 0.4969, 0.4991, 0.6082], ["Ga", 0.6627, 0.8367, 0.6094], ["Ga", 0.4953, 0.9993, 0.608], ["Ga", 0.6643, 0.3351, 0.6065], ["Ga", 0.8332, 0.6701, 0.6075], ["Ga", 0.8271, 0.1673, 0.6082], ["N", 0.1656, 0.6677, 0.5965], ["N", 0.3295, 0.9983, 0.5936], ["N", 0.1645, 0.1674, 0.5948], ["N", 0.3324, 0.5019, 0.5939], ["N", 0.4958, 0.8329, 0.5941], ["N", 0.4977, 0.335, 0.5934], ["N", 0.6639, 0.6693, 0.5956], ["N", 0.8305, 0.0014, 0.5949], ["N", 0.6605, 0.1663, 0.5936], ["N", 0.8311, 0.502, 0.5935], ["N", 0.9994, 0.8341, 0.5935], ["N", 0.9965, 0.3342, 0.5951], ["Ga", 0.1669, 0.6672, 0.5531], ["Ga", 0.3329, 0.9995, 0.552], ["Ga", 0.1667, 0.1667, 0.5522], ["Ga", 0.3337, 0.5008, 0.552], ["Ga", 0.4993, 0.8331, 0.5522], ["Ga", 0.4997, 0.3336, 0.5517], ["Ga", 0.6662, 0.6671, 0.5526], ["Ga", 0.8326, 1.0, 0.5524], ["Ga", 0.6654, 0.1663, 0.5518], ["Ga", 0.8333, 0.5003, 0.5518], ["Ga", 0.0005, 0.8333, 0.5518], ["Ga", 0.9993, 0.3336, 0.5524], ["N", 0.0, 0.5, 0.5381], ["N", 0.1667, 0.8333, 0.5381], ["N", 0.0, 0.0, 0.5381], ["N", 0.1667, 0.3333, 0.5381], ["N", 0.3333, 0.6667, 0.5381], ["N", 0.3333, 0.1667, 0.5381], ["N", 0.5, 0.5, 0.5381], ["N", 0.6667, 0.8333, 0.5381], ["N", 0.5, 0.0, 0.5381], ["N", 0.6667, 0.3333, 0.5381], ["N", 0.8333, 0.6667, 0.5381], ["N", 0.8333, 0.1667, 0.5381], ["Ga", 0.0, 0.5, 0.4957], ["Ga", 0.1667, 0.8333, 0.4957], ["Ga", 0.0, 0.0, 0.4957], ["Ga", 0.1667, 0.3333, 0.4957], ["Ga", 0.3333, 0.6667, 0.4957], ["Ga", 0.3333, 0.1667, 0.4957], ["Ga", 0.5, 0.5, 0.4957], ["Ga", 0.6667, 0.8333, 0.4957], ["Ga", 0.5, 0.0, 0.4957], ["Ga", 0.6667, 0.3333, 0.4957], ["Ga", 0.8333, 0.6667, 0.4957], ["Ga", 0.8333, 0.1667, 0.4957], ["N", 0.1667, 0.6667, 0.4818], ["N", 0.3333, 1.0, 0.4818], ["N", 0.1667, 0.1667, 0.4818], ["N", 0.3333, 0.5, 0.4818], ["N", 0.5, 0.8333, 0.4818], ["N", 0.5, 0.3333, 0.4818], ["N", 0.6667, 0.6667, 0.4818], ["N", 0.8333, 1.0, 0.4818], ["N", 0.6667, 0.1667, 0.4818], ["N", 0.8333, 0.5, 0.4818], ["N", 0.0, 0.8333, 0.4818], ["N", 1.0, 0.3333, 0.4818], ["Ga", 0.1667, 0.6667, 0.4394], ["Ga", 0.3333, 1.0, 0.4394], ["Ga", 0.1667, 0.1667, 0.4394], ["Ga", 0.3333, 0.5, 0.4394], ["Ga", 0.5, 0.8333, 0.4394], ["Ga", 0.5, 0.3333, 0.4394], ["Ga", 0.6667, 0.6667, 0.4394], ["Ga", 0.8333, 1.0, 0.4394], ["Ga", 0.6667, 0.1667, 0.4394], ["Ga", 0.8333, 0.5, 0.4394], ["Ga", 0.0, 0.8333, 0.4394], ["Ga", 1.0, 0.3333, 0.4394], ["N", 0.0, 0.5, 0.4255], ["N", 0.1667, 0.8333, 0.4255], ["N", 0.0, 0.0, 0.4255], ["N", 0.1667, 0.3333, 0.4255], ["N", 0.3333, 0.6667, 0.4255], ["N", 0.3333, 0.1667, 0.4255], ["N", 0.5, 0.5, 0.4255], ["N", 0.6667, 0.8333, 0.4255], ["N", 0.5, 0.0, 0.4255], ["N", 0.6667, 0.3333, 0.4255], ["N", 0.8333, 0.6667, 0.4255], ["N", 0.8333, 0.1667, 0.4255], ["Ga", 0.0, 0.5, 0.3831], ["Ga", 0.1667, 0.8333, 0.3831], ["Ga", 0.0, 0.0, 0.3831], ["Ga", 0.1667, 0.3333, 0.3831], ["Ga", 0.3333, 0.6667, 0.3831], ["Ga", 0.3333, 0.1667, 0.3831], ["Ga", 0.5, 0.5, 0.3831], ["Ga", 0.6667, 0.8333, 0.3831], ["Ga", 0.5, 0.0, 0.3831], ["Ga", 0.6667, 0.3333, 0.3831], ["Ga", 0.8333, 0.6667, 0.3831], ["Ga", 0.8333, 0.1667, 0.3831], ["N", 0.1667, 0.6667, 0.3692], ["N", 0.3333, 1.0, 0.3692], ["N", 0.1667, 0.1667, 0.3692], ["N", 0.3333, 0.5, 0.3692], ["N", 0.5, 0.8333, 0.3692], ["N", 0.5, 0.3333, 0.3692], ["N", 0.6667, 0.6667, 0.3692], ["N", 0.8333, 1.0, 0.3692], ["N", 0.6667, 0.1667, 0.3692], ["N", 0.8333, 0.5, 0.3692], ["N", 0.0, 0.8333, 0.3692], ["N", 1.0, 0.3333, 0.3692], ["H", 0.3333, 1.0, 0.3471], ["H", 0.1667, 0.1667, 0.3471], ["H", 0.3333, 0.5, 0.3471], ["H", 0.5, 0.8333, 0.3471], ["H", 0.6667, 0.6667, 0.3471], ["H", 0.6667, 0.1667, 0.3471], ["H", 0.8333, 0.5, 0.3471], ["H", 0.0, 0.8333, 0.3471], ["H", 1.0, 0.3333, 0.3471], ["Ga", 0.9935, 0.5006, 0.9972], ["Ga", 0.1678, 0.8334, 0.0006], ["Ga", 0.9973, 1.0, 0.0008], ["Ga", 0.1637, 0.3325, 0.9989], ["Ga", 0.3306, 0.6641, 0.0015], ["Ga", 0.3289, 0.1659, 0.9999], ["Ga", 0.4983, 0.4995, 0.0005], ["Ga", 0.6672, 0.8321, 0.0002], ["Ga", 0.4971, 0.9985, 0.0], ["Ga", 0.6638, 0.3338, 0.9991], ["Ga", 0.8291, 0.6656, 0.0018], ["Ga", 0.8262, 0.1624, 0.9998], ["N", 0.1627, 0.6641, 0.0133], ["N", 0.333, 0.0009, 0.0144], ["N", 0.1624, 0.1672, 0.0141], ["N", 0.3297, 0.498, 0.0146], ["N", 0.4991, 0.8313, 0.014], ["N", 0.4958, 0.3314, 0.0134], ["N", 0.6629, 0.6656, 0.0149], ["N", 0.8322, 0.9993, 0.0147], ["N", 0.6613, 0.167, 0.0138], ["N", 0.8299, 0.4994, 0.0145], ["N", 0.9997, 0.8324, 0.014], ["N", 0.995, 0.3331, 0.0117], ["Ga", 0.1654, 0.6658, 0.0559], ["Ga", 0.3337, 0.0004, 0.0563], ["Ga", 0.1663, 0.1671, 0.0561], ["Ga", 0.3329, 0.4994, 0.0564], ["Ga", 0.5003, 0.8332, 0.0562], ["Ga", 0.4998, 0.333, 0.0558], ["Ga", 0.666, 0.6666, 0.0566], ["Ga", 0.8334, 0.0001, 0.0564], ["Ga", 0.6659, 0.1671, 0.0559], ["Ga", 0.8332, 0.4995, 0.0561], ["Ga", 0.0002, 0.8333, 0.0563], ["Ga", 0.9995, 0.3337, 0.055], ["N", 0.0, 0.5, 0.0702], ["N", 0.1667, 0.8333, 0.0702], ["N", 0.0, 0.0, 0.0702], ["N", 0.1667, 0.3333, 0.0702], ["N", 0.3333, 0.6667, 0.0702], ["N", 0.3333, 0.1667, 0.0702], ["N", 0.5, 0.5, 0.0702], ["N", 0.6667, 0.8333, 0.0702], ["N", 0.5, 0.0, 0.0702], ["N", 0.6667, 0.3333, 0.0702], ["N", 0.8333, 0.6667, 0.0702], ["N", 0.8333, 0.1667, 0.0702], ["Ga", 0.0, 0.5, 0.1126], ["Ga", 0.1667, 0.8333, 0.1126], ["Ga", 0.0, 0.0, 0.1126], ["Ga", 0.1667, 0.3333, 0.1126], ["Ga", 0.3333, 0.6667, 0.1126], ["Ga", 0.3333, 0.1667, 0.1126], ["Ga", 0.5, 0.5, 0.1126], ["Ga", 0.6667, 0.8333, 0.1126], ["Ga", 0.5, 0.0, 0.1126], ["Ga", 0.6667, 0.3333, 0.1126], ["Ga", 0.8333, 0.6667, 0.1126], ["Ga", 0.8333, 0.1667, 0.1126], ["N", 0.1667, 0.6667, 0.1265], ["N", 0.3333, 1.0, 0.1265], ["N", 0.1667, 0.1667, 0.1265], ["N", 0.3333, 0.5, 0.1265], ["N", 0.5, 0.8333, 0.1265], ["N", 0.5, 0.3333, 0.1265], ["N", 0.6667, 0.6667, 0.1265], ["N", 0.8333, 1.0, 0.1265], ["N", 0.6667, 0.1667, 0.1265], ["N", 0.8333, 0.5, 0.1265], ["N", 0.0, 0.8333, 0.1265], ["N", 1.0, 0.3333, 0.1265], ["Ga", 0.1667, 0.6667, 0.1689], ["Ga", 0.3333, 1.0, 0.1689], ["Ga", 0.1667, 0.1667, 0.1689], ["Ga", 0.3333, 0.5, 0.1689], ["Ga", 0.5, 0.8333, 0.1689], ["Ga", 0.5, 0.3333, 0.1689], ["Ga", 0.6667, 0.6667, 0.1689], ["Ga", 0.8333, 1.0, 0.1689], ["Ga", 0.6667, 0.1667, 0.1689], ["Ga", 0.8333, 0.5, 0.1689], ["Ga", 0.0, 0.8333, 0.1689], ["Ga", 1.0, 0.3333, 0.1689], ["N", 0.0, 0.5, 0.1828], ["N", 0.1667, 0.8333, 0.1828], ["N", 0.0, 0.0, 0.1828], ["N", 0.1667, 0.3333, 0.1828], ["N", 0.3333, 0.6667, 0.1828], ["N", 0.3333, 0.1667, 0.1828], ["N", 0.5, 0.5, 0.1828], ["N", 0.6667, 0.8333, 0.1828], ["N", 0.5, 0.0, 0.1828], ["N", 0.6667, 0.3333, 0.1828], ["N", 0.8333, 0.6667, 0.1828], ["N", 0.8333, 0.1667, 0.1828], ["Ga", 0.0, 0.5, 0.2252], ["Ga", 0.1667, 0.8333, 0.2252], ["Ga", 0.0, 0.0, 0.2252], ["Ga", 0.1667, 0.3333, 0.2252], ["Ga", 0.3333, 0.6667, 0.2252], ["Ga", 0.3333, 0.1667, 0.2252], ["Ga", 0.5, 0.5, 0.2252], ["Ga", 0.6667, 0.8333, 0.2252], ["Ga", 0.5, 0.0, 0.2252], ["Ga", 0.6667, 0.3333, 0.2252], ["Ga", 0.8333, 0.6667, 0.2252], ["Ga", 0.8333, 0.1667, 0.2252], ["N", 0.1667, 0.6667, 0.2391], ["N", 0.3333, 1.0, 0.2391], ["N", 0.1667, 0.1667, 0.2391], ["N", 0.3333, 0.5, 0.2391], ["N", 0.5, 0.8333, 0.2391], ["N", 0.5, 0.3333, 0.2391], ["N", 0.6667, 0.6667, 0.2391], ["N", 0.8333, 1.0, 0.2391], ["N", 0.6667, 0.1667, 0.2391], ["N", 0.8333, 0.5, 0.2391], ["N", 0.0, 0.8333, 0.2391], ["N", 1.0, 0.3333, 0.2391], ["H", 0.3333, 1.0, 0.2612], ["H", 0.1667, 0.1667, 0.2612], ["H", 0.3333, 0.5, 0.2612], ["H", 0.5, 0.8333, 0.2612], ["H", 0.6667, 0.6667, 0.2612], ["H", 0.6667, 0.1667, 0.2612], ["H", 0.8333, 0.5, 0.2612], ["H", 0.0, 0.8333, 0.2612], ["H", 1.0, 0.3333, 0.2612], ["O", 0.3451, 0.3187, 0.6926], ["O", 0.8189, 0.3831, 0.7932], ["O", 0.5079, 0.6988, 0.699], ["O", 0.7048, 0.3071, 0.8672], ["O", 0.5402, 0.4694, 0.8683], ["Ti", 0.4955, 0.8289, 0.6718], ["O", 0.943, 0.9454, 0.7037], ["O", 0.7884, 0.1717, 0.6465], ["O", 0.1259, 0.7444, 0.8579], ["O", 0.4066, 0.5439, 0.8251], ["O", 0.1687, 0.871, 0.6494], ["Al", 0.6942, 0.4608, 0.8717], ["O", 0.473, 0.4676, 0.6483], ["O", 0.9802, 0.459, 0.8717], ["Ti", 0.6463, 0.041, 0.7364], ["O", 0.6378, 0.2212, 0.7435], ["Ti", 0.5728, 0.6764, 0.7332], ["Ti", 0.9732, 0.8899, 0.7993], ["Ti", 0.8131, 0.5164, 0.9424], ["O", 0.8056, 0.6672, 0.9616], ["Ti", 0.497, 0.3256, 0.6705], ["O", 0.9808, 0.2349, 0.791], ["O", 0.0591, 0.0851, 0.8148], ["O", 0.6951, 0.0899, 0.9087], ["O", 0.7637, 0.7355, 0.7348], ["O", 0.609, 0.7408, 0.8584], ["O", 0.1134, 0.7775, 0.7407], ["O", 0.1138, 0.3345, 0.8397], ["Ti", 0.4149, 0.7829, 0.777], ["Ti", 0.8372, 0.5265, 0.668], ["O", 0.8106, 0.2121, 0.832], ["O", 0.4768, 0.9831, 0.6483], ["Ti", 0.1966, 0.4626, 0.74], ["Ti", 0.8021, 0.8782, 0.8722], ["O", 0.0556, 0.5412, 0.8188], ["O", 0.7954, 0.3376, 0.6941], ["Ti", 0.6139, 0.7409, 0.8161], ["O", 0.324, 0.2735, 0.7928], ["O", 0.1834, 0.3642, 0.6468], ["Al", 0.7041, 0.3738, 0.7214], ["O", 0.1595, 0.2431, 0.7412], ["O", 0.85, 0.6788, 0.6475], ["O", 0.3556, 0.6571, 0.6503], ["Ti", 0.1601, 0.9853, 0.943], ["Ti", 0.8792, 0.4126, 0.8389], ["O", 0.178, 0.716, 0.9095], ["O", 0.2196, 0.4708, 0.702], ["O", 0.818, 0.5096, 0.7454], ["O", 0.2912, 0.6634, 0.745], ["O", 0.9501, 0.8563, 0.8665], ["Ti", 0.3299, 0.7976, 0.9368], ["Ti", 0.0203, 0.8756, 0.6718], ["Al", 0.8396, 0.8268, 0.9429], ["Ti", 0.2171, 0.5124, 0.8233], ["O", 0.5675, 0.0247, 0.8533], ["Ti", 0.1507, 0.2237, 0.7812], ["O", 0.6923, 0.8405, 0.9602], ["O", 0.0155, 0.4052, 0.7461], ["O", 0.9667, 0.5239, 0.9587], ["Al", 0.1413, 0.6143, 0.8782], ["O", 0.4432, 0.4918, 0.7441], ["O", 0.7109, 0.0995, 0.7794], ["Al", 0.4966, 0.2046, 0.7677], ["O", 0.3651, 0.5129, 0.9036], ["O", 0.2356, 0.4341, 0.7828], ["Al", 0.279, 0.8098, 0.7285], ["O", 0.271, 0.5945, 0.8596], ["O", 0.9918, 0.973, 0.9607], ["O", 0.3399, 0.8604, 0.6933], ["Al", 0.3394, 0.0031, 0.6698], ["Ti", 0.9266, 0.6951, 0.7364], ["Ti", 0.3369, 0.4985, 0.9433], ["O", 0.6426, 0.4518, 0.6963], ["O", 0.3173, 0.6505, 0.9601], ["Ti", 0.7553, 0.5173, 0.7913], ["O", 0.7703, 0.1111, 0.9626], ["Ti", 0.6091, 0.0677, 0.8139], ["O", 0.6479, 0.8747, 0.7422], ["O", 0.6298, 0.8495, 0.6483], ["O", 0.885, 0.6999, 0.7822], ["Ti", 0.4475, 0.466, 0.7845], ["O", 0.8583, 0.0654, 0.8642], ["O", 0.964, 0.51, 0.6484], ["O", 0.1158, 0.8665, 0.8075], ["O", 0.2002, 0.8578, 0.9604], ["O", 0.3647, 0.1624, 0.6462], ["O", 0.1868, 0.3556, 0.9593], ["O", 0.6273, 0.0187, 0.6966], ["O", 0.4989, 0.1693, 0.6875], ["Ti", 0.8565, 0.9515, 0.7347], ["O", 0.5529, 0.876, 0.8076], ["Ti", 0.0803, 0.8354, 0.8902], ["O", 0.1986, 0.0146, 0.6928], ["Ti", 0.9673, 0.1697, 0.8315], ["O", 0.7792, 0.8682, 0.9097], ["O", 0.2813, 0.7229, 0.8042], ["Ti", 0.2516, 0.1692, 0.7169], ["O", 0.4851, 0.9573, 0.9605], ["O", 0.7995, 0.8574, 0.8174], ["O", 0.7907, 0.5202, 0.8355], ["O", 0.4824, 0.5105, 0.9611], ["O", 0.9816, 0.8126, 0.9223], ["Al", 0.1388, 0.732, 0.8204], ["Ti", 0.6463, 0.9725, 0.9404], ["O", 0.3576, 0.1534, 0.7431], ["Ti", 0.3187, 0.4785, 0.6691], ["O", 0.668, 0.3531, 0.6471], ["Ti", 0.6776, 0.1816, 0.6726], ["O", 0.4714, 0.8273, 0.9163], ["O", 0.7837, 0.5327, 0.9038], ["O", 0.2175, 0.9973, 0.9041], ["O", 0.6298, 0.5841, 0.8041], ["O", 0.9859, 0.9717, 0.6469], ["O", 0.9861, 0.978, 0.764], ["O", 0.2869, 0.1369, 0.9612], ["O", 0.507, 0.678, 0.7771], ["O", 0.6752, 0.3676, 0.96], ["Ti", 0.7158, 0.1452, 0.8727], ["O", 0.8416, 0.1223, 0.7351], ["Ti", 0.8686, 0.2762, 0.769], ["Ti", 0.4487, 0.5628, 0.8683], ["O", 0.4348, 0.9247, 0.7518], ["O", 0.4923, 0.1169, 0.7998], ["O", 0.9355, 0.6771, 0.6967], ["O", 0.5754, 0.388, 0.7749]]}, "structure_after_r2scan": {"lattice_angstrom": [[9.567, 5.524, 0.0], [-9.567, 5.524, 0.0], [0.0, 0.0, 46.127]], "sites_fractional": [["Ga", 0.9964, 0.5003, 0.6095], ["Ga", 0.1668, 0.8344, 0.6088], ["Ga", 0.9985, 0.9959, 0.6088], ["Ga", 0.165, 0.3329, 0.6075], ["Ga", 0.3369, 0.6649, 0.6095], ["Ga", 0.3353, 0.1647, 0.6076], ["Ga", 0.4985, 0.4969, 0.6081], ["Ga", 0.6658, 0.8356, 0.6089], ["Ga", 0.4982, 0.9976, 0.6075], ["Ga", 0.6666, 0.3332, 0.6068], ["Ga", 0.8302, 0.6646, 0.6064], ["Ga", 0.8305, 0.1667, 0.6083], ["N", 0.1686, 0.6661, 0.5966], ["N", 0.3318, 0.9969, 0.5935], ["N", 0.1657, 0.1648, 0.5954], ["N", 0.3332, 0.4992, 0.5941], ["N", 0.4982, 0.8312, 0.594], ["N", 0.5002, 0.3334, 0.5935], ["N", 0.663, 0.6674, 0.5949], ["N", 0.8343, 0.0008, 0.5952], ["N", 0.6635, 0.1649, 0.5938], ["N", 0.8325, 0.499, 0.5931], ["N", 0.9996, 0.8309, 0.5941], ["N", 0.9984, 0.3344, 0.595], ["Ga", 0.1673, 0.6667, 0.553], ["Ga", 0.3332, 0.9994, 0.5518], ["Ga", 0.1666, 0.1663, 0.5524], ["Ga", 0.3337, 0.5005, 0.552], ["Ga", 0.4994, 0.8328, 0.5521], ["Ga", 0.5002, 0.3335, 0.5517], ["Ga", 0.6657, 0.6669, 0.5522], ["Ga", 0.8335, 0.0001, 0.5524], ["Ga", 0.6659, 0.1663, 0.5518], ["Ga", 0.8335, 0.4997, 0.5515], ["Ga", 0.0005, 0.8332, 0.552], ["Ga", 0.9996, 0.3338, 0.5524], ["N", 0.0, 0.5, 0.5381], ["N", 0.1667, 0.8333, 0.5381], ["N", 0.0, 0.0, 0.5381], ["N", 0.1667, 0.3333, 0.5381], ["N", 0.3333, 0.6667, 0.5381], ["N", 0.3333, 0.1667, 0.5381], ["N", 0.5, 0.5, 0.5381], ["N", 0.6667, 0.8333, 0.5381], ["N", 0.5, 0.0, 0.5381], ["N", 0.6667, 0.3333, 0.5381], ["N", 0.8333, 0.6667, 0.5381], ["N", 0.8333, 0.1667, 0.5381], ["Ga", 0.0, 0.5, 0.4957], ["Ga", 0.1667, 0.8333, 0.4957], ["Ga", 0.0, 0.0, 0.4957], ["Ga", 0.1667, 0.3333, 0.4957], ["Ga", 0.3333, 0.6667, 0.4957], ["Ga", 0.3333, 0.1667, 0.4957], ["Ga", 0.5, 0.5, 0.4957], ["Ga", 0.6667, 0.8333, 0.4957], ["Ga", 0.5, 0.0, 0.4957], ["Ga", 0.6667, 0.3333, 0.4957], ["Ga", 0.8333, 0.6667, 0.4957], ["Ga", 0.8333, 0.1667, 0.4957], ["N", 0.1667, 0.6667, 0.4818], ["N", 0.3333, 1.0, 0.4818], ["N", 0.1667, 0.1667, 0.4818], ["N", 0.3333, 0.5, 0.4818], ["N", 0.5, 0.8333, 0.4818], ["N", 0.5, 0.3333, 0.4818], ["N", 0.6667, 0.6667, 0.4818], ["N", 0.8333, 1.0, 0.4818], ["N", 0.6667, 0.1667, 0.4818], ["N", 0.8333, 0.5, 0.4818], ["N", 0.0, 0.8333, 0.4818], ["N", 1.0, 0.3333, 0.4818], ["Ga", 0.1667, 0.6667, 0.4394], ["Ga", 0.3333, 1.0, 0.4394], ["Ga", 0.1667, 0.1667, 0.4394], ["Ga", 0.3333, 0.5, 0.4394], ["Ga", 0.5, 0.8333, 0.4394], ["Ga", 0.5, 0.3333, 0.4394], ["Ga", 0.6667, 0.6667, 0.4394], ["Ga", 0.8333, 1.0, 0.4394], ["Ga", 0.6667, 0.1667, 0.4394], ["Ga", 0.8333, 0.5, 0.4394], ["Ga", 0.0, 0.8333, 0.4394], ["Ga", 1.0, 0.3333, 0.4394], ["N", 0.0, 0.5, 0.4255], ["N", 0.1667, 0.8333, 0.4255], ["N", 0.0, 0.0, 0.4255], ["N", 0.1667, 0.3333, 0.4255], ["N", 0.3333, 0.6667, 0.4255], ["N", 0.3333, 0.1667, 0.4255], ["N", 0.5, 0.5, 0.4255], ["N", 0.6667, 0.8333, 0.4255], ["N", 0.5, 0.0, 0.4255], ["N", 0.6667, 0.3333, 0.4255], ["N", 0.8333, 0.6667, 0.4255], ["N", 0.8333, 0.1667, 0.4255], ["Ga", 0.0, 0.5, 0.3831], ["Ga", 0.1667, 0.8333, 0.3831], ["Ga", 0.0, 0.0, 0.3831], ["Ga", 0.1667, 0.3333, 0.3831], ["Ga", 0.3333, 0.6667, 0.3831], ["Ga", 0.3333, 0.1667, 0.3831], ["Ga", 0.5, 0.5, 0.3831], ["Ga", 0.6667, 0.8333, 0.3831], ["Ga", 0.5, 0.0, 0.3831], ["Ga", 0.6667, 0.3333, 0.3831], ["Ga", 0.8333, 0.6667, 0.3831], ["Ga", 0.8333, 0.1667, 0.3831], ["N", 0.1667, 0.6667, 0.3692], ["N", 0.3333, 1.0, 0.3692], ["N", 0.1667, 0.1667, 0.3692], ["N", 0.3333, 0.5, 0.3692], ["N", 0.5, 0.8333, 0.3692], ["N", 0.5, 0.3333, 0.3692], ["N", 0.6667, 0.6667, 0.3692], ["N", 0.8333, 1.0, 0.3692], ["N", 0.6667, 0.1667, 0.3692], ["N", 0.8333, 0.5, 0.3692], ["N", 0.0, 0.8333, 0.3692], ["N", 1.0, 0.3333, 0.3692], ["H", 0.3333, 1.0, 0.3471], ["H", 0.1667, 0.1667, 0.3471], ["H", 0.3333, 0.5, 0.3471], ["H", 0.5, 0.8333, 0.3471], ["H", 0.6667, 0.6667, 0.3471], ["H", 0.6667, 0.1667, 0.3471], ["H", 0.8333, 0.5, 0.3471], ["H", 0.0, 0.8333, 0.3471], ["H", 1.0, 0.3333, 0.3471], ["Ga", 0.9978, 0.5026, 0.9976], ["Ga", 0.1724, 0.8353, 0.0008], ["Ga", 0.0022, 0.0021, 0.0009], ["Ga", 0.1689, 0.3356, 0.9985], ["Ga", 0.3351, 0.6664, 0.0015], ["Ga", 0.3333, 0.168, 0.0001], ["Ga", 0.5024, 0.502, 0.001], ["Ga", 0.6721, 0.8346, 0.9998], ["Ga", 0.5019, 0.0009, 1.0], ["Ga", 0.6679, 0.3365, 0.999], ["Ga", 0.8333, 0.6677, 0.0017], ["Ga", 0.8312, 0.1652, 1.0], ["N", 0.1672, 0.666, 0.0133], ["N", 0.3376, 0.003, 0.0144], ["N", 0.1668, 0.1698, 0.0138], ["N", 0.3338, 0.5004, 0.0146], ["N", 0.5038, 0.8337, 0.0137], ["N", 0.5002, 0.3338, 0.0134], ["N", 0.6677, 0.6685, 0.0148], ["N", 0.8365, 0.0014, 0.0146], ["N", 0.6658, 0.1693, 0.0136], ["N", 0.8338, 0.5016, 0.0144], ["N", 0.0041, 0.8342, 0.014], ["N", 0.0002, 0.3355, 0.0117], ["Ga", 0.166, 0.666, 0.056], ["Ga", 0.3344, 0.0008, 0.0564], ["Ga", 0.1667, 0.1676, 0.0561], ["Ga", 0.3331, 0.4996, 0.0564], ["Ga", 0.5009, 0.8336, 0.0561], ["Ga", 0.5003, 0.3332, 0.0559], ["Ga", 0.6667, 0.6671, 0.0566], ["Ga", 0.8338, 0.0002, 0.0564], ["Ga", 0.6663, 0.1673, 0.0559], ["Ga", 0.8335, 0.4999, 0.0562], ["Ga", 0.0006, 0.8334, 0.0563], ["Ga", 0.0003, 0.334, 0.0551], ["N", 0.0, 0.5, 0.0702], ["N", 0.1667, 0.8333, 0.0702], ["N", 0.0, 0.0, 0.0702], ["N", 0.1667, 0.3333, 0.0702], ["N", 0.3333, 0.6667, 0.0702], ["N", 0.3333, 0.1667, 0.0702], ["N", 0.5, 0.5, 0.0702], ["N", 0.6667, 0.8333, 0.0702], ["N", 0.5, 0.0, 0.0702], ["N", 0.6667, 0.3333, 0.0702], ["N", 0.8333, 0.6667, 0.0702], ["N", 0.8333, 0.1667, 0.0702], ["Ga", 0.0, 0.5, 0.1126], ["Ga", 0.1667, 0.8333, 0.1126], ["Ga", 0.0, 0.0, 0.1126], ["Ga", 0.1667, 0.3333, 0.1126], ["Ga", 0.3333, 0.6667, 0.1126], ["Ga", 0.3333, 0.1667, 0.1126], ["Ga", 0.5, 0.5, 0.1126], ["Ga", 0.6667, 0.8333, 0.1126], ["Ga", 0.5, 0.0, 0.1126], ["Ga", 0.6667, 0.3333, 0.1126], ["Ga", 0.8333, 0.6667, 0.1126], ["Ga", 0.8333, 0.1667, 0.1126], ["N", 0.1667, 0.6667, 0.1265], ["N", 0.3333, 1.0, 0.1265], ["N", 0.1667, 0.1667, 0.1265], ["N", 0.3333, 0.5, 0.1265], ["N", 0.5, 0.8333, 0.1265], ["N", 0.5, 0.3333, 0.1265], ["N", 0.6667, 0.6667, 0.1265], ["N", 0.8333, 1.0, 0.1265], ["N", 0.6667, 0.1667, 0.1265], ["N", 0.8333, 0.5, 0.1265], ["N", 0.0, 0.8333, 0.1265], ["N", 1.0, 0.3333, 0.1265], ["Ga", 0.1667, 0.6667, 0.1689], ["Ga", 0.3333, 1.0, 0.1689], ["Ga", 0.1667, 0.1667, 0.1689], ["Ga", 0.3333, 0.5, 0.1689], ["Ga", 0.5, 0.8333, 0.1689], ["Ga", 0.5, 0.3333, 0.1689], ["Ga", 0.6667, 0.6667, 0.1689], ["Ga", 0.8333, 1.0, 0.1689], ["Ga", 0.6667, 0.1667, 0.1689], ["Ga", 0.8333, 0.5, 0.1689], ["Ga", 0.0, 0.8333, 0.1689], ["Ga", 1.0, 0.3333, 0.1689], ["N", 0.0, 0.5, 0.1828], ["N", 0.1667, 0.8333, 0.1828], ["N", 0.0, 0.0, 0.1828], ["N", 0.1667, 0.3333, 0.1828], ["N", 0.3333, 0.6667, 0.1828], ["N", 0.3333, 0.1667, 0.1828], ["N", 0.5, 0.5, 0.1828], ["N", 0.6667, 0.8333, 0.1828], ["N", 0.5, 0.0, 0.1828], ["N", 0.6667, 0.3333, 0.1828], ["N", 0.8333, 0.6667, 0.1828], ["N", 0.8333, 0.1667, 0.1828], ["Ga", 0.0, 0.5, 0.2252], ["Ga", 0.1667, 0.8333, 0.2252], ["Ga", 0.0, 0.0, 0.2252], ["Ga", 0.1667, 0.3333, 0.2252], ["Ga", 0.3333, 0.6667, 0.2252], ["Ga", 0.3333, 0.1667, 0.2252], ["Ga", 0.5, 0.5, 0.2252], ["Ga", 0.6667, 0.8333, 0.2252], ["Ga", 0.5, 0.0, 0.2252], ["Ga", 0.6667, 0.3333, 0.2252], ["Ga", 0.8333, 0.6667, 0.2252], ["Ga", 0.8333, 0.1667, 0.2252], ["N", 0.1667, 0.6667, 0.2391], ["N", 0.3333, 1.0, 0.2391], ["N", 0.1667, 0.1667, 0.2391], ["N", 0.3333, 0.5, 0.2391], ["N", 0.5, 0.8333, 0.2391], ["N", 0.5, 0.3333, 0.2391], ["N", 0.6667, 0.6667, 0.2391], ["N", 0.8333, 1.0, 0.2391], ["N", 0.6667, 0.1667, 0.2391], ["N", 0.8333, 0.5, 0.2391], ["N", 0.0, 0.8333, 0.2391], ["N", 1.0, 0.3333, 0.2391], ["H", 0.3333, 1.0, 0.2612], ["H", 0.1667, 0.1667, 0.2612], ["H", 0.3333, 0.5, 0.2612], ["H", 0.5, 0.8333, 0.2612], ["H", 0.6667, 0.6667, 0.2612], ["H", 0.6667, 0.1667, 0.2612], ["H", 0.8333, 0.5, 0.2612], ["H", 0.0, 0.8333, 0.2612], ["H", 1.0, 0.3333, 0.2612], ["O", 0.3408, 0.3051, 0.6921], ["O", 0.8562, 0.4059, 0.7926], ["O", 0.539, 0.7275, 0.7013], ["O", 0.7321, 0.3181, 0.865], ["O", 0.565, 0.4792, 0.8668], ["Ti", 0.5077, 0.8286, 0.6712], ["O", 0.0201, 0.0212, 0.708], ["O", 0.8045, 0.1783, 0.647], ["O", 0.1543, 0.7551, 0.8578], ["O", 0.4427, 0.5667, 0.8246], ["O", 0.1793, 0.8663, 0.649], ["Al", 0.7184, 0.4697, 0.8704], ["O", 0.472, 0.4592, 0.6481], ["O", 0.0081, 0.4702, 0.8708], ["Ti", 0.66, 0.0635, 0.7367], ["O", 0.6179, 0.2206, 0.7426], ["Ti", 0.6154, 0.7107, 0.734], ["Ti", 0.0008, 0.9041, 0.7996], ["Ti", 0.8223, 0.5182, 0.9424], ["O", 0.8162, 0.6709, 0.9613], ["Ti", 0.4992, 0.3189, 0.6709], ["O", 0.0168, 0.2471, 0.7913], ["O", 0.0953, 0.0982, 0.8159], ["O", 0.7196, 0.0973, 0.9077], ["O", 0.8115, 0.7818, 0.732], ["O", 0.639, 0.7548, 0.8579], ["O", 0.1319, 0.7817, 0.7384], ["O", 0.152, 0.3473, 0.8398], ["Ti", 0.442, 0.7985, 0.7766], ["Ti", 0.8366, 0.5311, 0.668], ["O", 0.8451, 0.2269, 0.8314], ["O", 0.489, 0.9815, 0.6477], ["Ti", 0.2186, 0.473, 0.7409], ["Ti", 0.8305, 0.8899, 0.8719], ["O", 0.0906, 0.5538, 0.8185], ["O", 0.8031, 0.3413, 0.6959], ["Ti", 0.6414, 0.758, 0.8159], ["O", 0.3627, 0.2832, 0.7902], ["O", 0.1784, 0.3599, 0.6472], ["Al", 0.7058, 0.3763, 0.7221], ["O", 0.1788, 0.2677, 0.7416], ["O", 0.8111, 0.6461, 0.6457], ["O", 0.3687, 0.6555, 0.6505], ["Ti", 0.1735, 0.9888, 0.9434], ["Ti", 0.9069, 0.4248, 0.8379], ["O", 0.1973, 0.722, 0.9095], ["O", 0.2498, 0.4859, 0.7029], ["O", 0.8271, 0.5203, 0.744], ["O", 0.3145, 0.675, 0.7461], ["O", 0.9756, 0.8641, 0.8665], ["Ti", 0.3494, 0.8071, 0.9369], ["Ti", 0.0541, 0.8879, 0.6734], ["Al", 0.8542, 0.8308, 0.9426], ["Ti", 0.249, 0.525, 0.823], ["O", 0.5983, 0.0385, 0.8528], ["Ti", 0.1834, 0.2312, 0.7804], ["O", 0.7063, 0.8482, 0.9598], ["O", 0.0435, 0.4304, 0.747], ["O", 0.9748, 0.5256, 0.9588], ["Al", 0.1686, 0.6244, 0.8777], ["O", 0.5025, 0.5191, 0.7442], ["O", 0.733, 0.1317, 0.7789], ["Al", 0.483, 0.2117, 0.7697], ["O", 0.3926, 0.5251, 0.9035], ["O", 0.2735, 0.4473, 0.7828], ["Al", 0.3003, 0.815, 0.7279], ["O", 0.3006, 0.6062, 0.8596], ["O", 0.0039, 0.9751, 0.9608], ["O", 0.3584, 0.8598, 0.6925], ["Al", 0.3592, 0.0038, 0.6692], ["Ti", 0.9456, 0.7062, 0.7358], ["Ti", 0.3516, 0.5058, 0.9431], ["O", 0.6468, 0.4512, 0.6957], ["O", 0.3319, 0.658, 0.96], ["Ti", 0.7835, 0.5307, 0.7903], ["O", 0.7857, 0.1211, 0.9621], ["Ti", 0.6286, 0.0831, 0.8132], ["O", 0.685, 0.9056, 0.7441], ["O", 0.6434, 0.852, 0.648], ["O", 0.9108, 0.7188, 0.7794], ["Ti", 0.4844, 0.4866, 0.7837], ["O", 0.8908, 0.0792, 0.8643], ["O", 0.966, 0.5166, 0.6483], ["O", 0.1395, 0.8726, 0.8067], ["O", 0.2127, 0.8618, 0.9608], ["O", 0.3723, 0.1577, 0.6459], ["O", 0.2, 0.3639, 0.9589], ["O", 0.6475, 0.0335, 0.6978], ["O", 0.5094, 0.1676, 0.6869], ["Ti", 0.8957, 0.9933, 0.7358], ["O", 0.5872, 0.8972, 0.8063], ["Ti", 0.1026, 0.8395, 0.8909], ["O", 0.2244, 0.0103, 0.6923], ["Ti", 0.003, 0.1837, 0.832], ["O", 0.801, 0.8759, 0.9093], ["O", 0.3155, 0.7406, 0.8051], ["Ti", 0.2345, 0.1563, 0.716], ["O", 0.5005, 0.9654, 0.9602], ["O", 0.8297, 0.873, 0.8176], ["O", 0.818, 0.5338, 0.8347], ["O", 0.4948, 0.5184, 0.9616], ["O", 0.9987, 0.816, 0.9222], ["Al", 0.1697, 0.744, 0.8205], ["Ti", 0.6639, 0.9814, 0.9402], ["O", 0.3375, 0.1445, 0.7444], ["Ti", 0.321, 0.4709, 0.668], ["O", 0.6717, 0.3455, 0.6475], ["Ti", 0.6939, 0.1919, 0.6725], ["O", 0.4906, 0.8347, 0.9163], ["O", 0.7998, 0.5355, 0.9034], ["O", 0.2372, 0.0012, 0.9049], ["O", 0.6644, 0.6078, 0.8023], ["O", 0.993, 0.9634, 0.6483], ["O", 0.0165, 0.0102, 0.766], ["O", 0.2985, 0.1426, 0.9611], ["O", 0.5366, 0.6978, 0.7764], ["O", 0.6825, 0.3705, 0.9598], ["Ti", 0.7475, 0.1575, 0.872], ["O", 0.868, 0.1535, 0.7363], ["Ti", 0.906, 0.2912, 0.7699], ["Ti", 0.4772, 0.5756, 0.8684], ["O", 0.4564, 0.9345, 0.7502], ["O", 0.4996, 0.1161, 0.7995], ["O", 0.9482, 0.703, 0.6943], ["O", 0.6034, 0.3963, 0.7778]]}, "definitions": "The barrier for holes is the channel's valence edge less the insulator's, and that for electrons is the insulator's conduction edge less the channel's. By our own rule, the glass's valence edge passes over one filled level for every 20 anions, which in oxides usually puts it 0.2 to 0.7 eV under the highest, and with nitrogen can put it further. Its conduction edge passes over up to as many empty levels that are spread over fewer than ten atoms.", "run_times": ["r²SCAN and HSE06 on the channel's crystal (4 atoms): 11 s on 16 vCPUs (Intel Xeon).", "melt, quench and vibrations of the glass with PET-MAD, 6 runs (116 atoms): 2,775 to 2,867 s each on 4 vCPUs (AMD EPYC).", "r²SCAN relaxation of the glass in the DFT code, 6 runs (116 atoms): 217 to 786 s each on 16 vCPUs (AMD EPYC, Intel Xeon).", "levels of the glass in the DFT code, once with HSE06 and twice with dielectric-dependent PBE0, 6 runs (116 atoms): 371 to 501 s each on 16 vCPUs (AMD EPYC, Intel Xeon).", "melt and quench of the insulator on the channel with PET-MAD, 10 runs (293 atoms): 1,345 to 2,714 s each on 16 vCPUs (AMD EPYC, Intel Xeon).", "r²SCAN relaxation of the stack in the DFT code, 10 runs (383 atoms): 422 to 1,247 s each on 16 vCPUs (AMD EPYC, Intel Xeon)."]}